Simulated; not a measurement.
{"series": "Knocking atoms off bare Al(110), then modified (added F: 1 in the cell, or 1.1 per nm²), along the normal", "what_changes": "the kicked atoms", "about": "These values are gathered from the members' own records, and the series may have further members that aren't given here. A pair of members is compared in the methods that have both. The methods disagree on it if two put it in opposite orders, each by more than any stated margin, and it's otherwise too close to tell if one is within that margin. Signs are counted likewise. A percentage is null where the mean size is within the margin. Agreement between methods doesn't show that they're right.", "quantities": [{"quantity": "the least kick that takes it off, in eV", "methods_and_checks": ["Molecular dynamics in r²SCAN in VASP, on few k-points, with each threshold found to within 3%. Where surfaces are compared, each has one site, chosen for its few bonds to the host, and beside a foreign atom if any is. It needn't be the easiest site. A group's atoms all get the same velocity, and the threshold for a recoil of just one of them could be quite different. A sample was searched again in other functionals. Three thresholds in r²SCAN were checked against electron-beam damage. A threshold's largest part is the energy to free an atom, which was checked by 24 elements' cohesive energies, without zero-point or spin–orbit terms. In r²SCAN those are a mean of 0.36 eV (6%) off, and the differences between elements 0.51 eV (25%), of which 94% have the right sign. The three thresholds meet the marks that were set beforehand, but those differences miss theirs, of 20%, so a comparison between elemental solids is rough."], "members": [{"member": "AlF from atom 56, with 7 bonds to Al", "r²SCAN": 2.49}, {"member": "F from atom 64, with 1 bond to Al", "note": "Its own record lists doubts.", "r²SCAN": 6.57}]}, {"quantity": "the frozen removal energy, in eV", "methods_and_checks": ["In VASP, on few k-points. The energy to take the kicked atoms far away with every atom frozen, theirs and the slab's, as single points on the r²SCAN structure. The slab and the free atoms are each neutral, and each the lowest that a few starting spins led to. The other methods start from r²SCAN's electronic states, and only rVV10 has long-range dispersion. Nothing relaxes, so it's more than a desorption energy. It can't be measured."], "members": [{"member": "AlF from atom 56, with 7 bonds to Al", "r²SCAN": 2.28, "r²SCAN+rVV10": 2.46, "PBEsol": 2.33, "RPBE": 1.7}, {"member": "F from atom 64, with 1 bond to Al", "note": "Its own record lists doubts.", "r²SCAN": 5.51, "r²SCAN+rVV10": 5.54, "PBEsol": 5.74, "RPBE": 5.24}], "agreement": {"margin": 0.1, "all methods": {"on_each_member's_sign": {"agree": 2, "disagree": 0}, "on_each_pair's_order": {"agree": 1, "disagree": 0}}, "r²SCAN+rVV10 against r²SCAN": {"on_each_member's_sign": {"agree": 2, "disagree": 0}, "on_each_pair's_order": {"agree": 1, "disagree": 0}, "mean_difference": 0.105, "mean_absolute_difference_as_percent_of_the_mean_size": 2.7, "mean_absolute_difference_in_changes_between_members_as_percent_of_their_mean_size": 4.6}, "PBEsol against r²SCAN": {"on_each_member's_sign": {"agree": 2, "disagree": 0}, "on_each_pair's_order": {"agree": 1, "disagree": 0}, "mean_difference": 0.14, "mean_absolute_difference_as_percent_of_the_mean_size": 3.6, "mean_absolute_difference_in_changes_between_members_as_percent_of_their_mean_size": 5.6}, "RPBE against r²SCAN": {"on_each_member's_sign": {"agree": 2, "disagree": 0}, "on_each_pair's_order": {"agree": 1, "disagree": 0}, "mean_difference": -0.425, "mean_absolute_difference_as_percent_of_the_mean_size": 10.9, "mean_absolute_difference_in_changes_between_members_as_percent_of_their_mean_size": 9.6}}}]}